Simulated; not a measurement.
{"formula": "La3CrWO6S3", "space_group": "P6_3/m", "property": "vacancy", "of": {"defect": "W vacancy", "charge": 0}, "method": {"name": "r²SCAN supercell, relaxed in a fixed cell", "program": "dft", "known_error": "In 25 pure metals the vacancy's energy was 0.3 eV from the measured one on average and up to 1.1 eV off, and five vacancies other than O's in compounds with a gap were 0.2 to 1.1 eV too low; no alloy or metallic compound was checked, and of magnetic compounds only two oxides, whose O vacancies were 0.3 and 0.9 eV too high."}, "notes": ["It is in an antiferromagnetic supercell of 84 atoms that repeats every 11.0 Å.", "In the compound the chemical potential of W is at most its element's, and wherever it is lower, the vacancy costs less by as much.", "Only the neutral defect was calculated, though in a crystal with a gap a charged one may cost less.", "The values leave out spin–orbit coupling.", "The remaining notes are on the crystal's structure and ground state.", "r²SCAN can choose the wrong magnetic order, or give one to a crystal that really has none."], "caution": "Some of these results are doubtful; see the notes after them.", "values": {"formation_energy_with_its_atom_put_in_its_element_eV": 13.8, "the_same_with_no_atom_moved_eV": 17.48, "element_as": "bcc W (space group Im-3m)", "change_of_net_moment_muB": 0.2}, "structure": {"cell": {"a": 9.455, "c": 5.553}, "sites": [["La", "6h", 0.4081, 0.0889, 0.25], ["Cr", "2b", 0, 0, 0], ["W", "2c", "1/3", "2/3", 0.25], ["O", "12i", 0.1631, 0.5284, 0.0265], ["S", "6h", 0.0442, 0.8199, 0.25]], "relaxed_in": "r²SCAN", "starting_structure": "a calculated one from the Materials Project"}, "ground_state": {"method": "r²SCAN", "program": "dft", "energy_above_hull_meV_per_atom": 0, "magnetic_order": "antiferromagnetic"}, "notes_on_the_results": {"notes": ["In the unrelaxed cell, electrons or holes crowd the bands, for which our own rough estimate has taken 0.20 eV off. Without such corrections, relaxing gains 3.84 eV.", "Relaxing moves the nearest atoms: 6 O by between 0.48 Å inwards and 1.73 Å outwards. That counts only the distance from the site, and the whole move is up to 2.47 Å. The distances that shorten by 0.4 Å or more, to under 3.6 Å, are 1 La–O from 2.74 to 2.33 Å, 1 La–O from 4.79 to 2.58 Å, 1 O–S from 3.25 to 1.62 Å, 1 O–O from 3.57 to 1.33 Å, 1 La–O from 4.61 to 3.27 Å, 1 La–O from 4.84 to 3.56 Å and 9 more, which may include new bonds.", "The crystal's gap in r²SCAN is 1.95 eV, and the vacancy leaves 1.0 empty states in it, about 0.6 eV above the valence band, and 1.0 holes in the valence band or near it. Further empty levels lie down to about 0.3 eV under the conduction band. Electrons or holes crowd the band of so small a cell, and an estimate of that, 0.04 eV, has been taken off the energy.", "Many real oxides, nitrides and halides trap a hole on one or two anions beside a cation's vacancy, and a functional without exact exchange tends to spread it. So such a vacancy's empty levels may lie much deeper in the gap, and nothing here shows that it is a shallow acceptor.", "One La lies 7.6 Å away, about as far as the supercell reaches, yet its bond to one O, which is 7.0 Å from the defect, goes from 2.74 to 2.58 Å. So the distortion may be that of the defect and its copies together, and a lone one's may differ. A learned potential (PET-OMat) gave DFT its first guess. It also pushed the atoms around this vacancy to look for other minima, and the lowest that it reached in that way led DFT to a higher form. Six further starting structures for DFT had a new bond or two between the vacancy's anions, or one anion moved into the empty site. One of the first kind gave the lowest form. Also relaxed: the same site from its first guess, 0.16 eV higher (its largest move is O's 0.53 Å); the same site from a pushed guess, 0.34 eV higher (its largest move is O's 0.66 Å and its shortest new contact is O–O at 1.31 Å); the same site from a starting structure with bonded anions, 0.43 eV higher (its largest move is O's 1.44 Å and its shortest new contact is O–O at 1.33 Å); the same site from a starting structure with bonded anions, 0.53 eV higher; the same site from a starting structure with bonded anions, 0.82 eV higher.", "The remaining notes are on the crystal's structure and ground state.", "Without a U, the gap in r²SCAN of a compound with moments on an open d shell can be several times too narrow."]}, "run_times": {"this_property": ["The learned potential PET-OMat, relaxations of a supercell with a vacancy (83 atoms, 1 defect position): 34 s on 16 vCPUs (AMD EPYC).", "r²SCAN relaxation in a fixed cell, 10 runs (2×2×2 k-mesh, spin-polarised): from 2.2 min (83 atoms, 14 steps) to 9.5 min (83 atoms, 22 steps) on 16 vCPUs, summing to 45 min.", "r²SCAN single point, 10 runs (spin-polarised): from 24 s (28 atoms, 81 k-points) to 2.6 min (83 atoms, 2×2×2 k-mesh) on 16 vCPUs, summing to 14 min.", "r²SCAN single point (28 atoms, 24 k-points, spin-polarised): 41 s on 4 vCPUs (Intel Xeon).", "Together these used 16 vCPU-hours.", "Its runs, timed or not, include those on the perfect crystal, but not any shared ones behind its element's energy."]}}